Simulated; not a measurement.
{"formula": "Sc4CoGa12", "space_group": "Im-3m", "property": "electric field gradients and quadrupole couplings", "method": {"name": "r²SCAN", "program": "dft", "known_error": "In our tests on 74 crystals, 83 quadrupole couplings of various elements lay typically 10% from the measured ones, and within 25% four times in five, though small ones can be far off."}, "notes": ["The gradients are for atoms at rest. Vzz is the tensor's principal value of largest size. A coupling is the size of eQVzz/h, for the isotope's tabulated quadrupole moment Q (Stone, IAEA, INDC(NDS)-0833, 2021). A site's number counts its element's sites in the structure's order.", "The remaining notes are on the crystal's structure and ground state.", "r²SCAN puts the magnetic metals Cr, Fe and Co too low in energy beside many of their compounds, so one that has been made can seem unstable, most of all where that element is among its competing phases."], "caution": "Some of these results are doubtful; see the notes after them.", "structure": {"cell": {"a": 8.238}, "sites": [["Sc", "8c", 0.25, 0.25, 0.25], ["Co", "2a", 0, 0, 0], ["Ga", "12d", 0.25, 0, 0.5], ["Ga", "12e", 0.2826, 0, 0]], "relaxed_in": "r²SCAN", "starting_structure": "a calculated one from the Alexandria database"}, "values": {"sites": {"Sc": {"Vzz_1e21_V_per_m2": 1.76, "asymmetry": 0.0, "isotope": "45Sc", "quadrupole_coupling_size_MHz": 9.38, "highest_NQR_line_MHz": 2.01}, "Co": {"Vzz_1e21_V_per_m2": 0.0}, "Ga1": {"Vzz_1e21_V_per_m2": 6.08, "asymmetry": 0.0, "Vzz_axis": "along ⟨100⟩", "isotope": "69Ga", "quadrupole_coupling_size_MHz": 25.2, "highest_NQR_line_MHz": 12.6}, "Ga2": {"Vzz_1e21_V_per_m2": -2.67, "asymmetry": 0.0, "Vzz_axis": "along ⟨100⟩ (towards a neighbouring Co)", "isotope": "69Ga", "quadrupole_coupling_size_MHz": 11.0, "highest_NQR_line_MHz": 5.51}}}, "ground_state": {"method": "r²SCAN", "program": "dft", "energy_above_hull_meV_per_atom": 15, "magnetic_order": "none"}, "notes_on_the_results": {"notes": ["By Löwdin's projections, Ga1's p orbital along the axis of Vzz holds 0.61 electrons, and the two across it 0.79 each on average; Ga2's p orbital along the axis of Vzz holds 0.74 electrons, and the two across it 0.75 each on average. These counts move charge from anions to cations, so they compare only between sites with like neighbours, and to about 0.03 electron. In our tests an imbalance of under 0.2 electron followed the gradient poorly.", "At Sc, a coarser mesh of k-points may change the gradient by up to a quarter, or by 0.04 × 10²¹ V/m² where it is small."]}, "run_times": {"this_property": ["r²SCAN single point with electric field gradients (17 atoms, 9×9×9 k-mesh): 10 s on 16 vCPUs (AMD EPYC).", "r²SCAN single point with electric field gradients (17 atoms, 7×7×7 k-mesh): 22 s on 4 vCPUs (AMD EPYC).", "r²SCAN single point (17 atoms, 10×10×10 k-mesh): 19 s on 16 vCPUs (AMD EPYC).", "Together these used 9.2 vCPU-minutes."]}}